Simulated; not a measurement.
{"formula": "CsSmSiS4", "space_group": "P2_12_12_1", "property": "second-order optical susceptibility", "method": {"name": "r²SCAN perturbation theory to third order, for the electrons at low frequency with the ions held, on the structure from r²SCAN+rVV10", "program": "Our DFT code, with our own scripts for the figures over directions", "known_error": "In our tests on 17 crystals with gaps over 1.5 eV in r²SCAN, a main entry was typically 15% from the one measured with infrared light and at worst 3 times it, in NaNO₂, and small entries were far rougher."}, "notes": ["The response has local fields but no excitons, and keeps r²SCAN's own gap, which is about 3.3 eV on its k-mesh, though a mesh can miss the band edges.", "d is half of χ⁽²⁾, in Voigt's notation with x, y and z along a, b and c. Symmetry, and Kleinman's at low frequency, gives the entries that aren't listed, and all change sign in the inverted crystal.", "A powder's d is Kurtz and Perry's root mean square over orientations, which ignores phase matching. The largest d is a size, without its sign.", "The tests that give the known error had no compound of Sm.", "The remaining notes are on the crystal's structure and ground state.", "Sm is calculated as trivalent, with its 4f electrons held in the core, so their moment and levels are left out. Its PAW file is pslibrary's, regenerated with an added f projector that was set by agreement with VASP.", "Sm's empty 4f level may really lie below the conduction band, and narrow the gap.", "The gap in r²SCAN+rVV10 is usually too narrow, unless a real 4f level lies inside it."], "structure": {"cell": {"a": 6.378, "b": 6.708, "c": 17.629}, "sites": [["Cs", "4a", -0.0032, 0.0098, 0.0325], ["Sm", "4a", 0.2069, 0.5164, 0.728], ["Si", "4a", 0.2109, 0.0182, 0.3353], ["S", "4a", 0.0517, 0.5147, 0.0933], ["S", "4a", 0.0698, 0.7489, 0.8564], ["S", "4a", 0.1061, 0.246, 0.8482], ["S", "4a", 0.1181, 0.0651, 0.221]], "relaxed_in": "r²SCAN+rVV10", "starting_structure": "a measured one from the Crystallography Open Database"}, "values": {"powder_d_pm_per_V": 0.59, "largest_d_with_pump_and_harmonic_polarised_alike_pm_per_V": 0.81, "light_polarised_for_that_d": "at θ = 55° from z and φ = 45° from x", "d_pm_per_V": {"d14": -0.7}, "refractive_indices_for_light_polarised": {"along a": 2.165, "along b": 2.123, "along c": 1.954}, "miller_ratio_pm_per_V": 0.016}, "ground_state": {"method": "r²SCAN+rVV10", "program": "our DFT code", "energy_above_hull_meV_per_atom": 0, "magnetic_order_without_4f_moments": "none"}, "notes_on_the_results": {"notes": ["Miller's ratio is the powder's d over the cube of the mean linear susceptibility. The run bounds its own numerical error at 0.02 pm/V in an entry of d."]}, "run_times": {"this_property": ["Our DFT code, r²SCAN DFPT Raman tensors and χ⁽²⁾ with their ground state (28 atoms, 9 k-points, 72-point k-mesh for the field's response in a reduced basis): 29 min on 16 vCPUs (Intel Xeon)."]}}